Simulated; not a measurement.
{"formula": "TbCoSi", "space_group": "P4/nmm", "property": "electric field gradients and quadrupole couplings", "method": {"name": "r²SCAN", "program": "our DFT code", "known_error": "In our tests on 74 crystals, none a known magnet or with a U, 83 quadrupole couplings lay typically 10% from the measured ones, but small ones can be far off, and in four salts with nearly degenerate d orbitals Fe's Mössbauer splittings were mostly 1.6 to 3 times too large."}, "notes": ["The gradients are for atoms at rest. Vzz is the tensor's principal value of largest size. A coupling is the size of eQVzz/h, for the isotope's tabulated quadrupole moment Q (Stone, IAEA, INDC(NDS)-0833, 2021).", "The gradients are those of the magnetic state, whose order, uneven filling of the orbitals or slight distortion can give a site a gradient or an asymmetry that the structure's symmetry forbids. Where it makes a site's atoms differ, the largest is given. An NQR line leaves out the hyperfine field of that order, which would split it.", "In our tests on five metals of lanthanides with 4f in the core, each relaxed in both codes, our DFT code's and VASP's gradients at atoms other than the lanthanide and Pt differed by up to a quarter, and small ones and their asymmetries by more.", "Any hyperfine field from the 4f moments of Tb is left out.", "The remaining notes are on the crystal's structure and ground state.", "Tb is calculated as trivalent, with its 4f electrons held in the core, so their moment and levels are left out. Its PAW file is pslibrary's, regenerated with an added f projector that was set by agreement with VASP.", "r²SCAN can give a metal moments that are too large, or that the real one lacks, and can choose the wrong order."], "caution": "Some of these results are doubtful; see the notes after them.", "values": {"sites": {"Tb": {"Vzz_1e21_V_per_m2": null}, "Co": {"Vzz_1e21_V_per_m2": 3.5, "asymmetry": 0.93, "Vzz_axis": "at right angles to c", "isotope": "59Co", "quadrupole_coupling_size_MHz": 35.5, "highest_NQR_line_MHz": 6.91}, "Si": {"Vzz_1e21_V_per_m2": 0.6, "asymmetry": 0.42}}}, "structure": {"origin_choice": 2, "cell": {"a": 4.017, "c": 6.541}, "sites": [["Tb", "2c", 0.25, 0.25, 0.3133], ["Co", "2a", 0.75, 0.25, 0], ["Si", "2c", 0.25, 0.25, 0.8154]], "relaxed_in": "r²SCAN", "starting_structure": "a calculated one from the Materials Project"}, "ground_state": {"method": "r²SCAN", "program": "our DFT code", "energy_above_hull_meV_per_atom": 0, "magnetic_order_without_4f_moments": "antiferromagnetic"}, "notes_on_the_results": {"notes": ["In 10²¹ V/m², Vzz comes out as +2.28 (asymmetry 0.01) at Tb. That isn't given as a value, since the 4f electrons are frozen as a round shell, which leaves out their own gradient.", "By Löwdin's projections, Co's d orbitals hold 7.93 electrons, and dxy + dx²−y² − (dxz + dyz)/2 − dz² is +0.15, with z along the axis of Vzz. These counts move charge from anions to cations, so they compare only between sites with like neighbours, and to about 0.03 electron. A positive imbalance makes Vzz more positive, but uneven p orbitals, which aren't counted, often outweigh it.", "At Si, a coarser mesh of k-points may change the gradient by up to a quarter, or by 0.04 × 10²¹ V/m² where it is small.", "Where the asymmetry is near 1, Vzz's sign and axis say little.", "The remaining notes are on the crystal's structure and ground state.", "Learned potentials relaxed some other structures of this formula and put them higher, and DFT didn't calculate them, so one may still be lower.", "In its magnetic order, a distortion strains the crystal by up to 1.0%, which is averaged out in the structure that is given."]}, "run_times": {"this_property": ["Our DFT code, r²SCAN single point with electric field gradients, 2 runs (12 atoms, spin-polarised): 38 s (420 k-points) and 61 s (896 k-points) on 16 vCPUs (AMD EPYC).", "Our DFT code, r²SCAN single point (12 atoms, 420 k-points, spin-polarised): 43 s on 16 vCPUs (AMD EPYC).", "Together these used 38 vCPU-minutes."]}}